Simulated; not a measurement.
{"formula": "AsP", "space_group": "P2_1/m", "property": "Bader charges", "method": {"name": "r²SCAN+rVV10, with Bader's analysis of the density", "program": "our DFT code", "known_error": "In our tests on over 100 crystals, our DFT code's and VASP's mean charges of an element differed by 0.01 e in the median, and by about 0.3 e at most, in perchlorates, where our DFT code's match a calculation with all the electrons."}, "notes": ["A Bader charge is not an oxidation state: in a salt it's usually smaller, and in an alloy it also counts how the atoms share the space.", "Our own script averages the atoms' charges, and gives any maximum of the density on a bond between two like atoms of a non-metal or metalloid to those atoms.", "Electrons between the atoms, as in an electride, count as an atom's unless the density has a maximum there."], "caution": "The crystal's structure or ground state is in some doubt; see the notes after the results.", "structure": {"cell": {"a": 4.636, "b": 3.416, "c": 5.945, "beta": 90.6}, "sites": [["As", "2e", 0.1543, 0.25, 0.0879], ["P", "2e", 0.8736, 0.25, 0.4188]], "relaxed_in": "r²SCAN+rVV10", "starting_structure": "a calculated one from the Alexandria database"}, "values": {"mean_charges_e": {"As": 0.08, "P": -0.08}, "mean_basin_volumes_Å3": {"As": 24.0, "P": 23.1}}, "ground_state": {"method": "r²SCAN+rVV10", "program": "our DFT code", "energy_above_hull_meV_per_atom": 57, "magnetic_order": "none"}, "notes_on_the_results": {"notes": ["The remaining notes are on the crystal's structure and ground state.", "The crystal's relaxation moved far from the starting structure.", "Another structure of this formula, one from the Materials Project in space group C2/m, lies 32 meV per atom below the crystal.", "The ground state's bands, in r²SCAN+rVV10, touch or overlap only slightly, and that functional can close a real gap."]}, "run_times": {"this_property": ["Our DFT code, r²SCAN+rVV10 single point with Bader charges (4 atoms, 2,184 k-points): 13 s on 16 vCPUs (AMD EPYC)."]}}